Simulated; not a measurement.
{"formula": "Pt2CrS6", "space_group": "C2/m", "property": "Bader charges", "method": {"name": "r²SCAN+rVV10, with Bader's analysis of the density", "program": "our DFT code", "known_error": "In our tests on over 100 crystals, our DFT code's and VASP's mean charges of an element differed by 0.01 e in the median, and by about 0.3 e at most, in perchlorates, where our DFT code's match a calculation with all the electrons."}, "notes": ["Sites are numbered by element in the order of the structure's list, and are given only where an element's atoms differ by 0.05 e or more.", "A Bader charge is not an oxidation state: in a salt it's usually smaller, and in an alloy it also counts how the atoms share the space.", "Our own script averages the atoms' charges, and gives any maximum of the density on a bond between two like atoms of a non-metal or metalloid to those atoms.", "Electrons between the atoms, as in an electride, count as an atom's unless the density has a maximum there.", "The values leave out spin–orbit coupling.", "The remaining notes are on the crystal's structure and ground state.", "Without a U, r²SCAN+rVV10 can turn an insulating sulfide or selenide with moments into a metal, as r²SCAN did GaV₄S₈ in our tests, though most such metals had no gap in HSE06 either.", "r²SCAN+rVV10 can give a metal moments that are too large, or that the real one lacks, and can choose the wrong order."], "caution": "The crystal's structure or ground state is in some doubt; see the notes after the results.", "values": {"mean_charges_e": {"Pt": 0.53, "Cr": 1.4, "S": -0.41}, "charges_of_unlike_sites_e": {"S1": -0.42, "S2": -0.23, "S3": -0.58}, "mean_basin_volumes_Å3": {"Pt": 15.5, "Cr": 9.4, "S": 21.6}}, "structure": {"cell": {"a": 10.895, "b": 3.519, "c": 9.815, "beta": 115.24}, "sites": [["Pt", "4i", 0.3364, 0, 0.6703], ["Cr", "2a", 0, 0, 0], ["S", "4i", 0.0006, 0, 0.2435], ["S", "4i", 0.3259, 0, 0.4222], ["S", "4i", 0.3371, 0, 0.9127]], "relaxed_in": "r²SCAN+rVV10", "starting_structure": "a calculated one from the Alexandria database"}, "ground_state": {"method": "r²SCAN+rVV10", "program": "our DFT code", "energy_above_hull_meV_per_atom": 76, "magnetic_order": "ferromagnetic", "kind_of_order_is_decided_in_this_method": false}, "notes_on_the_results": {"notes": ["The remaining notes are on the crystal's structure and ground state.", "The magnetic order is undecided, since the lowest states are too close to rank with confidence."]}, "run_times": {"this_property": ["Our DFT code, r²SCAN+rVV10 single point with Bader charges (9 atoms, 784 k-points, spin-polarised): 57 s on 16 vCPUs (AMD EPYC)."]}}